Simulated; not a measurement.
{"formula": "TaO(PO4)", "space_group": "Cc", "property": "band gap", "method": {"name": "HSE06, without phonons or spin–orbit coupling, but for the values that name the coupling", "program": "dft"}, "notes": ["The change that spin–orbit coupling makes to the gap is from HSE06 made self-consistent with it.", "Coordinates of k are in the reciprocal axes of the conventional cell."], "caution": "The crystal's structure or ground state is in some doubt; see the notes after the results.", "values": {"band_gap_eV": 5.3, "gap_type": "direct", "valence_top_at": "zone-boundary point k = (0.5, 0.5, −0.5)", "conduction_bottom_at": "zone-boundary point k = (0.5, 0.5, −0.5)", "least_direct_gap_eV": 5.3, "band_gap_with_spin_orbit_eV": 5.26, "least_direct_gap_with_spin_orbit_eV": 5.26}, "structure": {"cell": {"a": 7.442, "b": 7.404, "c": 7.486, "beta": 120.39}, "sites": [["Ta", "4a", 0, 0.247, 0], ["P", "4a", 0.2432, 0.3734, 0.7435], ["O", "4a", 0.0731, 0.4941, 0.5761], ["O", "4a", 0.149, 0.2538, 0.8406], ["O", "4a", 0.2447, 0.1791, 0.2448], ["O", "4a", 0.337, 0.2547, 0.6453], ["O", "4a", 0.4144, 0.4925, 0.9125]], "relaxed_in": "r²SCAN", "starting_structure": "a calculated one from the Open Quantum Materials Database"}, "ground_state": {"method": "r²SCAN", "program": "dft", "energy_above_hull_meV_per_atom": 20, "band_gap_eV": 4.21, "band_gap_with_spin_orbit_eV": 4.15, "magnetic_order": "none"}, "notes_on_the_results": {"notes": ["The remaining notes are on the crystal's structure and ground state.", "The crystal lies 20 meV per atom above another structure of this formula, one from the Materials Project in space group Pnma."], "on_the_method": {"known_error": "In our tests on 35 oxides of early transition metals to which it gave over 4 eV, HSE06's gap was always wider than the measured one, mostly an edge of absorption, by 1.0 eV on average."}}, "run_times": {"this_property": ["HSE06 single point with band energies, 2 runs (14 atoms): 16 s (30 k-points, bands at 1 k-point) and 22 s (45 k-points, bands at 7 k-points) on 16 vCPUs (AMD EPYC).", "HSE06+SOC single point with band energies (14 atoms, 30 k-points, bands at 1 k-point): 65 s on 16 vCPUs (AMD EPYC).", "Together these used 27 vCPU-minutes."]}}